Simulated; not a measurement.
{"material": "amorphous SiO₂/largely crystalline HfO₂ with an oxide layer of 75% Te and 25% Zr", "family": "dipole layers between amorphous silica and largely crystalline hafnia", "design": {"dopant": "Te", "codopant": "Zr", "share": 25}, "added_cations_1e14_per_cm2": {"Te": 5.44, "Zr": 1.81}, "method": "Learned potentials made this structure. NEP89 quenched the two films, and PET-MAD relaxed them, and then, with every mass set to 25 u, melted the middle of the stack at 5000 K, held it at 3200 K for 4.5 ps, cooled it to 1400 K in 9 ps and then to 100 K, and relaxed it. r²SCAN at 500 eV (PAW, Γ point, dipole correction) then relaxed it for up to 12 steps, towards 0.12 eV/Å. Atoms tagged 0 stayed where the potentials put them, and those tagged 2 moved as one body. The undoped stacks' and crystalline oxides' values were calculated beforehand in the DFT code, with the same PAW files. A threshold shift is the vacuum step of a blank, which is the same stack with a layer of HfO₂, less this stack's.", "check_against_measurements": "This method missed its check: for six elements, differences between mean shifts were 0.32 V off, where 0.25 was allowed and predicting no change gives 0.44. That supports a large change's direction, and not its size. The other quantities are unchecked. No measured shift was compared for Te. No measured shift was compared for Zr.", "limits": "There is no silicon channel, gate metal or fixed charge, and the layer was put at the interface by hand. The potentials have no explicit long-range electrostatics. PET-MAD's energies favour large dipoles more than r²SCAN's do, so it probably exaggerates differences between layers. The slab's free faces can set its gap. The melt's height is fixed by an assumed volume for each oxide, which the added thickness mostly repeats.", "note": "This is one small glass. Its step scatters from glass to glass by 0.6 to 1.2 V, depending on the layer, so only the mean of many is a prediction. A state's shares are as the DFT code divides it among the atoms, and another division would give other shares.", "zero_of_the_shifts": "The blank only adds HfO₂ to HfO₂, which should shift nothing, yet its vacuum step lies 0.26 ± 0.05 V from that of the stack with no layer, for an unknown cause. So the zero of these shifts is unsure by about that much, and those from the blank were mostly more negative than the measured ones.", "threshold_shift_of_all_cells_V": {"mean": -0.697, "standard_error": 0.067, "cells": 126, "mean_from_the_stack_with_no_layer": -0.439}, "r2SCAN": {"vacuum_step_hafnia_less_silica_eV": -0.305, "slab_gap_eV": 3.35, "highest_filled_state_shares": {"O": 0.95, "Si": 0.0, "Hf": 0.05, "Te": 0.0, "Zr": 0.0}, "lowest_empty_state_shares": {"O": 0.44, "Si": 0.01, "Hf": 0.02, "Te": 0.46, "Zr": 0.08}, "threshold_shift_V": -0.579, "largest_force_left_eV_per_angstrom": 0.079, "dopants": {"Te": {"effective_coordination_number": 2.98, "oxygen_bond_angstrom": 1.896, "share_of_its_oxygens_on_Si": 0.06, "share_of_its_oxygens_on_Hf": 0.31}, "Zr": {"effective_coordination_number": 5.51, "oxygen_bond_angstrom": 2.072, "share_of_its_oxygens_on_Si": 0.0, "share_of_its_oxygens_on_Hf": 0.5}}, "Si_O_Si_bridges": 47, "oxygens_on_one_Si": 2, "O_O_bonds": 0}, "structure_from_the_learned_potentials": {"cell_angstrom": [10.5, 10.5, 30.0], "elements": "O Si O O O O Si O O O Si O O Si O O Si Si Si O O Si O O O Si Si O Si O O O Si O O Si Si O O Si O Si O Si O O O O Si Si O O Si O O Si O O Si O O O O O O O Si O O O Si O O O Hf O O O O O Hf O O Hf O O Hf O O O Hf O O O Hf O O O Hf O Hf O O O O O O O O O O O Hf O O Hf Hf Hf O O Hf O O Hf Hf Hf Hf Hf Hf Hf O O O Hf Hf Hf O O O O O O Hf O O Te Te Zr O O O Te O O Te O O O O O Zr O O O O Te O Te", "tags": "010010001011001101110100101100110100100110001000000100100001011101101111112212221112112212212112212111222112122222112122222121222111111121111212111111111111111111111111", "positions_angstrom": [[7.891, 5.193, 6.467], [9.311, 1.852, 10.503], [6.822, 0.282, 8.197], [1.609, 0.13, 8.148], [1.805, 1.44, 10.485], [0.536, 1.276, 6.026], [8.693, 3.921, 7.132], [8.406, 7.182, 8.169], [3.451, 8.993, 12.052], [0.491, 7.145, 8.061], [8.867, 4.706, 10.229], [7.786, 1.771, 10.011], [2.058, 3.404, 5.518], [9.74, 7.282, 9.107], [9.732, 6.111, 10.266], [7.031, 8.865, 10.065], [4.563, 2.6, 8.406], [2.188, 8.133, 11.518], [3.686, 4.019, 10.916], [7.352, 5.044, 10.666], [5.439, 8.671, 7.9], [9.822, 9.439, 11.248], [3.94, 5.146, 5.379], [1.858, 6.798, 5.788], [2.939, 5.121, 9.993], [4.308, 0.776, 6.077], [5.995, 5.855, 11.013], [0.826, 9.033, 11.718], [6.03, 9.64, 9.051], [7.02, 7.79, 5.994], [5.977, 9.67, 12.313], [3.978, 1.023, 12.068], [7.302, 1.797, 8.463], [9.761, 8.764, 9.775], [4.41, 7.724, 5.633], [0.564, 7.515, 6.465], [7.022, 8.591, 11.67], [9.622, 7.086, 5.837], [4.414, 2.258, 5.329], [2.465, 1.713, 12.014], [9.622, 0.554, 11.444], [1.221, 1.483, 8.95], [6.127, 2.892, 8.504], [3.434, 6.524, 6.115], [4.964, 4.754, 11.644], [3.928, 3.719, 7.451], [5.436, 10.142, 5.72], [4.317, 1.161, 7.669], [8.194, 6.815, 6.588], [3.628, 3.622, 5.862], [8.135, 2.38, 7.179], [1.899, 6.862, 12.513], [0.884, 2.815, 6.447], [3.536, 6.479, 7.724], [10.121, 1.558, 9.142], [1.424, 10.497, 6.526], [8.848, 4.271, 8.692], [2.868, 0.084, 5.789], [5.616, 8.594, 6.284], [9.498, 3.404, 11.038], [0.703, 9.109, 6.207], [6.482, 7.086, 11.972], [2.76, 3.34, 12.045], [4.819, 10.157, 10.002], [10.112, 3.799, 6.358], [4.052, 2.792, 9.911], [3.548, 6.474, 9.334], [1.507, 2.741, 7.963], [5.126, 6.535, 9.804], [9.166, 9.268, 15.69], [4.561, 10.108, 11.607], [2.623, 7.652, 10.025], [6.536, 6.121, 20.897], [8.925, 8.607, 18.622], [10.128, 0.653, 23.142], [8.38, 10.037, 22.855], [10.15, 0.844, 20.943], [6.628, 9.715, 24.667], [8.379, 7.314, 22.663], [8.376, 2.064, 22.656], [10.324, 4.973, 19.319], [3.054, 6.155, 21.077], [10.064, 3.352, 20.47], [4.877, 8.568, 24.244], [10.108, 8.68, 20.82], [8.528, 5.771, 19.172], [1.376, 8.569, 24.248], [1.376, 4.791, 22.858], [2.763, 1.301, 16.243], [4.877, 10.038, 22.852], [8.377, 3.315, 24.242], [3.172, 3.416, 20.841], [8.378, 4.789, 22.855], [6.239, 7.816, 15.76], [8.352, 7.518, 20.424], [3.128, 2.022, 24.611], [3.132, 7.274, 24.62], [1.107, 9.698, 15.065], [6.627, 5.902, 23.146], [10.024, 3.967, 17.374], [10.197, 10.012, 19.317], [0.006, 1.223, 16.48], [4.875, 4.79, 22.856], [6.624, 7.274, 24.615], [6.626, 2.023, 24.609], [1.452, 6.205, 19.042], [9.004, 6.345, 16.139], [4.873, 7.315, 22.66], [3.191, 8.719, 20.844], [4.875, 2.064, 22.655], [10.124, 2.021, 24.614], [1.377, 10.039, 22.855], [3.127, 0.653, 23.14], [1.374, 7.317, 22.665], [4.006, 6.001, 16.53], [8.335, 2.068, 20.58], [8.379, 8.567, 24.246], [3.158, 4.972, 19.481], [3.126, 9.715, 24.668], [1.374, 2.066, 22.658], [4.876, 3.315, 24.241], [10.129, 9.714, 24.671], [10.124, 7.272, 24.624], [1.436, 7.597, 20.581], [10.127, 5.905, 23.149], [1.45, 2.29, 20.57], [1.375, 3.317, 24.244], [6.629, 0.652, 23.14], [3.126, 5.905, 23.148], [4.872, 7.774, 17.172], [2.954, 0.855, 21.025], [4.832, 3.92, 18.986], [6.619, 1.083, 21.033], [6.473, 5.207, 18.987], [5.046, 7.76, 20.546], [5.017, 2.372, 20.407], [6.626, 4.463, 24.669], [4.582, 6.403, 18.996], [2.146, 4.027, 16.142], [10.252, 6.154, 21.017], [1.697, 1.222, 13.311], [10.126, 4.462, 24.671], [3.171, 10.189, 19.356], [3.125, 4.463, 24.671], [6.793, 9.856, 17.223], [8.704, 4.479, 16.076], [0.427, 6.802, 13.851], [7.918, 8.049, 16.795], [0.106, 5.027, 13.816], [6.694, 7.147, 18.178], [7.187, 4.352, 17.175], [7.143, 1.144, 17.382], [4.658, 8.953, 18.843], [4.499, 1.19, 18.976], [2.901, 10.37, 15.008], [1.794, 6.737, 15.237], [8.079, 1.416, 15.766], [6.998, 3.417, 20.036], [1.38, 1.091, 18.867], [1.428, 9.047, 19.018], [1.386, 2.44, 17.183], [8.614, 1.032, 18.749], [8.59, 8.786, 12.142], [6.788, 8.671, 20.715], [1.604, 3.649, 18.895], [9.882, 0.312, 14.958], [3.534, 9.144, 16.364], [3.055, 5.27, 15.121]]}, "structure_after_r2SCAN": {"cell_angstrom": [10.5, 10.5, 30.0], "elements": "O Si O O O O Si O O O Si O O Si O O Si Si Si O O Si O O O Si Si O Si O O O Si O O Si Si O O Si O Si O Si O O O O Si Si O O Si O O Si O O Si O O O O O O O Si O O O Si O O O Hf O O O O O Hf O O Hf O O Hf O O O Hf O O O Hf O O O Hf O Hf O O O O O O O O O O O Hf O O Hf Hf Hf O O Hf O O Hf Hf Hf Hf Hf Hf Hf O O O Hf Hf Hf O O O O O O Hf O O Te Te Zr O O O Te O O Te O O O O O Zr O O O O Te O Te", "tags": "010010001011001101110100101100110100100110001000000100100001011101101111112212221112112212212112212111222112122222112122222121222111111121111212111111111111111111111111", "positions_angstrom": [[7.891, 5.193, 6.467], [9.314, 1.843, 10.5], [6.822, 0.282, 8.197], [1.609, 0.13, 8.148], [1.818, 1.459, 10.466], [0.536, 1.276, 6.026], [8.693, 3.921, 7.132], [8.406, 7.182, 8.169], [3.462, 9.028, 12.021], [0.491, 7.145, 8.061], [8.879, 4.707, 10.231], [7.788, 1.766, 10.008], [2.058, 3.404, 5.518], [9.74, 7.282, 9.107], [9.744, 6.111, 10.256], [7.018, 8.859, 10.066], [4.563, 2.6, 8.406], [2.219, 8.106, 11.538], [3.696, 4.036, 10.9], [7.365, 5.062, 10.665], [5.439, 8.671, 7.9], [9.829, 9.41, 11.241], [3.94, 5.146, 5.379], [1.858, 6.798, 5.788], [2.946, 5.125, 9.973], [4.308, 0.776, 6.077], [6.005, 5.868, 11.003], [0.822, 8.966, 11.719], [6.03, 9.64, 9.051], [7.02, 7.79, 5.994], [5.979, 9.706, 12.295], [3.979, 1.057, 12.041], [7.302, 1.797, 8.463], [9.758, 8.767, 9.756], [4.41, 7.724, 5.633], [0.564, 7.515, 6.465], [7.017, 8.602, 11.676], [9.622, 7.086, 5.837], [4.414, 2.258, 5.329], [2.464, 1.747, 11.988], [9.638, 0.53, 11.414], [1.221, 1.483, 8.95], [6.127, 2.892, 8.504], [3.434, 6.524, 6.115], [4.979, 4.76, 11.632], [3.928, 3.719, 7.451], [5.436, 10.142, 5.72], [4.317, 1.161, 7.669], [8.194, 6.815, 6.588], [3.628, 3.622, 5.862], [8.135, 2.38, 7.179], [2.057, 6.833, 12.526], [0.884, 2.815, 6.447], [3.536, 6.479, 7.724], [10.121, 1.564, 9.134], [1.424, 10.497, 6.526], [8.848, 4.271, 8.692], [2.868, 0.084, 5.789], [5.616, 8.594, 6.284], [9.491, 3.395, 11.034], [0.703, 9.109, 6.207], [6.46, 7.1, 11.972], [2.776, 3.367, 12.031], [4.821, 10.186, 9.98], [10.112, 3.799, 6.358], [4.063, 2.801, 9.908], [3.553, 6.485, 9.332], [1.507, 2.741, 7.963], [5.137, 6.531, 9.787], [9.728, 9.108, 15.369], [4.564, 10.143, 11.581], [2.644, 7.666, 10.019], [7.115, 6.031, 20.518], [9.45, 8.496, 18.252], [10.698, 0.568, 22.746], [8.951, 9.952, 22.459], [10.702, 0.75, 20.567], [7.199, 9.63, 24.271], [8.949, 7.228, 22.267], [8.946, 1.978, 22.26], [10.886, 4.881, 18.901], [3.636, 6.077, 20.664], [10.635, 3.258, 20.039], [5.448, 8.482, 23.848], [10.665, 8.577, 20.437], [9.102, 5.678, 18.78], [1.947, 8.484, 23.852], [1.947, 4.705, 22.462], [3.322, 0.748, 16.356], [5.447, 9.952, 22.456], [8.947, 3.229, 23.846], [3.701, 3.336, 20.456], [8.948, 4.703, 22.459], [6.758, 7.585, 15.411], [8.895, 7.419, 20.043], [3.699, 1.937, 24.215], [3.702, 7.188, 24.224], [1.629, 9.479, 14.729], [7.198, 5.817, 22.75], [10.595, 3.859, 16.923], [10.741, 9.898, 18.945], [0.564, 1.044, 16.078], [5.446, 4.704, 22.46], [7.194, 7.189, 24.219], [7.197, 1.937, 24.213], [2.024, 6.091, 18.646], [9.519, 6.196, 15.716], [5.444, 7.229, 22.264], [3.761, 8.654, 20.434], [5.446, 1.978, 22.259], [10.694, 1.936, 24.218], [1.947, 9.953, 22.459], [3.697, 0.568, 22.744], [1.944, 7.231, 22.269], [4.367, 5.692, 16.28], [8.905, 1.962, 20.201], [8.949, 8.481, 23.85], [3.721, 4.844, 19.083], [3.696, 9.63, 24.272], [1.944, 1.98, 22.262], [5.446, 3.229, 23.845], [10.699, 9.628, 24.275], [10.695, 7.186, 24.228], [2.004, 7.494, 20.182], [10.697, 5.819, 22.753], [1.997, 2.202, 20.202], [1.946, 3.231, 23.848], [7.2, 0.566, 22.744], [3.696, 5.819, 22.752], [5.395, 7.467, 16.825], [3.541, 0.786, 20.614], [5.408, 3.78, 18.638], [7.192, 0.983, 20.64], [7.056, 5.066, 18.645], [5.592, 7.658, 20.149], [5.569, 2.238, 20.044], [7.197, 4.377, 24.273], [5.17, 6.242, 18.627], [2.841, 3.54, 15.555], [10.84, 6.048, 20.606], [1.664, 1.276, 13.256], [10.697, 4.376, 24.275], [3.716, 10.102, 18.936], [3.696, 4.377, 24.275], [7.343, 9.763, 16.791], [9.214, 4.288, 15.665], [0.564, 6.634, 13.894], [8.426, 7.964, 16.448], [0.208, 4.906, 13.517], [7.235, 7.024, 17.836], [7.749, 4.24, 16.822], [7.694, 1.043, 17.017], [5.12, 8.784, 18.342], [5.119, 1.038, 18.611], [3.422, 10.093, 14.862], [1.928, 6.249, 15.234], [8.634, 1.345, 15.425], [7.586, 3.318, 19.675], [1.866, 0.98, 18.542], [1.969, 8.938, 18.619], [1.931, 2.236, 16.837], [9.168, 0.917, 18.356], [8.586, 8.772, 12.121], [7.32, 8.577, 20.3], [2.176, 3.524, 18.444], [10.445, 0.138, 14.563], [3.981, 8.592, 15.787], [3.423, 5.124, 14.796]]}, "run_times": ["melt and quench of 2 cells with the learned potential PET-MAD, 64 runs (168 atoms): 2,189 to 7,628 s each on 4 vCPUs (AMD EPYC, Intel Xeon).", "r²SCAN relaxation, 128 runs (168 atoms): 124 to 956 s each on 16 vCPUs (AMD EPYC, Intel Xeon).", "HSE06 single point, 3 runs (168 atoms): 392 to 545 s each on 16 vCPUs (AMD EPYC)."]}